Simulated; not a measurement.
{"formula": "Sr4Bi2O9", "space_group": "P2_1/c", "property": "point defect", "of": {"defect": "Cr on Bi's site", "site": ["Bi", "4e", 0.3303, 0.5069, 0.8376]}, "method": {"name": "r²SCAN supercell at one k-point, searched from several starting structures in PBEsol, corrected for its size, and set against HSE06's band edges", "program": "VASP 6.6.1, with our DFT code for the band edges and the permittivity, and pydefect 0.10.1 for the correction", "known_error": "Twenty-nine levels of Ti to Cu, nearly all in tetrahedral semiconductors, were 0.2 eV from measured ones on average, but both in gaps of over 3.5 eV were 0.8 too high; formation energies were 0.5 eV off for Schottky and Frenkel pairs, nearly all in halides, and a like calculation of neutral oxygen vacancies was 0.8 eV off."}, "notes": ["Only the nearest neighbours are listed, so longer bonds may be left out.", "The remaining notes are on the crystal's structure and ground state.", "The gap in r²SCAN is typically 20 to 30% too narrow, by our tests."], "caution": "Some of these results are doubtful; see the notes after them.", "values": {"host_band_gap_eV": 2.36, "stable_charges": [1, 0], "further_charges_may_be_stable": true, "transition_levels": [{"charges": "+1/0", "above_valence_band_eV": 1.49, "below_conduction_band_eV": 0.87, "kind": "electron localised at the defect"}], "formation_energy_with_fermi_level_at_valence_band_top_eV": {"+1": -1.0, "0": 0.49}, "formation_energy_with_fermi_level_in_mid_gap_eV": 0.18, "growth_for_these_energies": {"chemical_potentials_from_elements_at_0_K_eV": {"Cr": -6.48, "Bi": -2.15}, "in_equilibrium_with": ["solid Sr₆Bi₂O₁₁ (structure by analogy)", "solid Sr₂Bi₂O₅ from the Materials Project", "solid SrCrO₄ from the Materials Project"]}, "unpaired_electrons": {"+1": 0, "0": 1}, "capture_of_a_carrier": {"charge_before": 0, "captures": "hole", "zero_phonon_line_eV": 1.49, "relaxation_energy_eV": 0.58, "mean_phonon_energy_meV": 69, "huang_rhys_factor": 8.5, "classical_barrier_to_nonradiative_capture_eV": 0.36, "emission_peak_if_radiative_eV": 0.91, "emission_width_at_300_K_eV": 0.51}}, "structure": {"cell": {"a": 8.45, "b": 6.124, "c": 19.716, "beta": 114.96}, "sites": [["Sr", "4e", 0.0718, 0.0525, 0.8293], ["Sr", "4e", 0.1592, 0.001, 0.6673], ["Sr", "4e", 0.2499, 0.5528, 0.0097], ["Sr", "4e", 0.4177, 0.0477, 0.1667], ["Bi", "2a", 0, 0, 0], ["Bi", "2b", 0.5, 0, 0], ["Bi", "4e", 0.3303, 0.5069, 0.8376], ["O", "4e", 0.0912, 0.2107, 0.5548], ["O", "4e", 0.143, 0.6637, 0.5986], ["O", "4e", 0.1518, 0.0513, 0.3792], ["O", "4e", 0.194, 0.1896, 0.2462], ["O", "4e", 0.2166, 0.7133, 0.2788], ["O", "4e", 0.2256, 0.5388, 0.4666], ["O", "4e", 0.4623, 0.0336, 0.6907], ["O", "4e", 0.4697, 0.2046, 0.9065], ["O", "4e", 0.4967, 0.7176, 0.9353]], "relaxed_in": "r²SCAN", "starting_structure": "a guess, made by putting other elements into another crystal's structure, and relaxing or resizing it with learned potentials"}, "ground_state": {"method": "r²SCAN", "program": "our DFT code", "energy_above_hull_meV_per_atom": 0, "magnetic_order": "none"}, "notes_on_the_results": {"notes": ["Charges from +1 to −3 were calculated, in a supercell of 120 atoms whose images lie 10.4 Å apart. There, at one mean-value k-point, away from Γ, VASP relaxed 28 defect structures with PBEsol, and then, with r²SCAN, the best at each charge that the defect held. A relaxation stops, often at its first step in the second functional, once it is predicted to gain under 4 meV more in the first or 8 meV in the second, and that gain is counted. One that runs out of steps may have up to 50 meV left. The size correction (after Kumagai and Oba) uses a static permittivity of 16 to 25 by axis. Of three sites it is on the one that is lowest at a charge of +1, by 0.47 and 1.53 eV in PBEsol. Its other charges were started only there, and on another site its levels may differ.", "Aligned by the mean electrostatic potential, HSE06's valence-band top lies 0.78 eV below r²SCAN's, and its conduction-band bottom 0.15 eV above r²SCAN's, whose gap is 1.43 eV with the supercell's settings. These values leave out spin–orbit coupling, which widens the ground state's gap by 0.03 eV. Unless it is said below, a deep level stays put while those edges move, so its depth changes by that edge's shift.", "At the level (+1/0) the electron is localised on a single Cr (one with 5 O neighbours). Its energy is taken from the orbital that it fills, in the distorted cell with that orbital empty, since r²SCAN would spread it out, and moves with the conduction-band bottom from r²SCAN to HSE06. It isn't known whether the defect can turn negative, since no starting structure put a second electron into the first one's distortion.", "At a charge of +1, it has 4 O at 1.66 to 1.70 Å, where Bi had 6 O at 2.03 to 2.30 Å (of which 2 O are now 2.54 to 2.77 Å away), and lies 0.4 Å off the site. At a charge of 0 the defect has the localised electron. 70% of its orbital is on one Cr, with 20% in all on two O nearby. The Cr's 5 bonds to O, of 1.66 to 2.54 Å, lengthen by between 0.03 and 0.07 Å.", "By these energies the crystal can't form from O₂ at 1000 K and 1 bar (−1.10 eV for O), so the growth that needs the least of that gas is taken, whether or not it is the best.", "At a charge of 0 the defect can capture a hole from the valence-band top, which frees 1.49 eV. The atoms then move, by 2.5 amu^½ Å in mass-weighted distance, and give 0.58 eV to phonons, so the emission peaks at 0.91 eV. Of that relaxation, 0.21 eV is the correction for the cell's size, mostly for the ions' polarisation beyond it. The motion and its forces are only those within the cell. By the forces that set off that motion, the phonons' mean energy is 69 meV, and so the Huang–Rhys factor is 8.5. That makes the band 0.47 eV wide at half its height in the cold, and 0.51 eV at 300 K. The two states' parabolas cross 0.36 eV up, which is the classical barrier to capture without light. Any error in HSE06's gap passes into these energies. Stiff modes rule the phonons' mean energy, so the Huang–Rhys factor is a lower bound. This isn't the light of a transition within Cr's own d or f shells, which wasn't calculated. The hole is taken from its band's edge, though by this method it first traps itself in this crystal, by at least 0.60 eV, which would lower the zero-phonon line by as much. In our tests in GaN, this method's emission peaks were 0.15 to 0.9 eV too low.", "Where Cr has a partly filled d or f shell, its levels are less sure, since r²SCAN misplaces such a shell. At a charge of −3, r²SCAN's own state would be stable. It is left out, since this method can't put a further electron's energy on the same footing as the trapped first one's, so the defect may well turn negative. Not every starting structure settled in the search for a distortion that traps an electron at a charge of +1, so a lower state at a charge of 0 may have been missed.", "These further numbers aren't settled. A state at a charge of −3 isn't counted, since this method can't put a further, loosely held electron on the same footing as the trapped first one. If it is counted, then by r²SCAN's own states, at +1, −1, −2 and −3, without the trapped one, (+1/−3) lies 0.37 eV below the conduction-band bottom.", "By this method an electron also traps itself in the perfect crystal, by perhaps 0.38 eV, so no more than the rest of its depth binds it to the defect.", "With the Fermi level less than 1.00 eV above the valence-band top its energy is below zero, so it would form until it had pushed the Fermi level back."]}, "run_times": {"this_property": ["Our DFT code, r²SCAN single point (60 atoms, 12 k-points): 12 s on 16 vCPUs (Intel Xeon).", "Our DFT code, HSE06 single point with band energies (60 atoms, 8 k-points, bands at 3 k-points): 4.8 min on 32 vCPUs (Intel Xeon).", "Our DFT code, r²SCAN single point with band energies (60 atoms, 30 k-points, bands at 4 k-points): 33 s on 16 vCPUs (Intel Xeon).", "Our DFT code, r²SCAN DFPT Γ-point phonons, permittivity and Born charges with their ground state (60 atoms, 24 k-points, further k-points of its own for the field's response): 22 min on 16 vCPUs (Intel Xeon).", "pydefect, finite-size charge corrections, 34 runs: 2 to 7 s each on 4 vCPUs, summing to 95 s.", "Its runs, timed or not, include those on the perfect crystal, and any on an element, but not those behind its hull of competing phases."]}}